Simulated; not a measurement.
{"material": "amorphous Hf₃₈Al₃₄Si₂₈ oxynitride with 12% N", "family": "amorphous high-κ oxides", "design": {"base": "Hf", "second": "Si", "second_percent": 28, "third": "Al", "third_percent": 34, "fourth": null, "fourth_percent": 0, "nitrogen": 12}, "nominal_atomic_percent": {"Al": 12.47, "Hf": 13.94, "N": 7.6, "O": 55.72, "Si": 10.27}, "method": "One cell of this glass, which learned potentials quenched from the melt and DFT then relaxed. One cell's values scatter about the glass's. Springs kept the hot anions from pairing. So fast a quench leaves more disorder than a real glass has, and the composition may really crystallise or unmix. VASP then calculated the cells in r²SCAN+rVV10 at one k-point, without spin. A cell counts as relaxed if no force is over 0.15 eV/Å. A learned potential proposes how the ions follow a strain or a field, and directions in which it slides are pinned. That can leave one cell's modulus a fifth too high. The moduli are Voigt's averages, an upper bound. Neighbours are counted within 1.32 times the cation's usual distance to its three nearest anions, and their means are over the cations. The mean bond length averages each kind of bond's median. The formation energy is from the elements' crystals and molecules, whose runs had their own cutoff and k-meshes, with no correction. The electrons' responses are plain r²SCAN's. The spectrum is of independent electrons on a finer mesh, with the empty bands raised by HSE06's shift. Tauc's line is fitted where α is 30,000 to 200,000 per cm, and no gap is given where it ends well below the cells' lowest transitions. The index is at 633 nm, from ε∞ in a finite field, with that spectrum's dispersion.", "check_against_measurements": {"summary": "Against measurements on dense films and bulk glasses of oxides and oxynitrides, this method's mean error, and its root-mean-square error in a change, were: density 1% low and 5% (45 cases); Young's modulus 18% low and 21% (29 cases); index 1% high and 3% (34 cases); dielectric constant κ 3% low and 37% (76 cases); Tauc gap 13% low and 23% (31 cases, and 1 with no value). Over amorphous materials of all sorts, they were 1% high and 2% for 50 bond lengths, and 1% high and 13% for 53 coordination numbers. No formation energy or thermal conductivity was compared.", "properties": {"density": {"bar": "met", "least_change_taken_as_resolved": "12%"}, "Young's modulus": {"bar": "missed, with an error in a change of 21% (23% among films), against a bar of 11% and 64% for predicting no change", "least_change_taken_as_resolved": "26%"}, "refractive index": {"bar": "missed, with an error in a change of 4.1% among films, against a bar of 3.5% and 19% for predicting no change", "least_change_taken_as_resolved": "7%"}, "dielectric constant κ": {"bar": "missed, with an error in a change of 37% (45% among films), against a bar of 15% and 90% for predicting no change", "least_change_taken_as_resolved": "57%"}, "Tauc gap": {"bar": "missed, with an error in a change of 23%, against a bar of 9% and 39% for predicting no change", "least_change_taken_as_resolved": "26%"}, "mean bond length": {"bar": "missed, with an error in a change of 2.7% among films, against a bar of 2% and 22% for predicting no change", "least_change_taken_as_resolved": "4%"}, "mean coordination number": {"bar": "missed, with an error in a change of 13% (15% among films), against a bar of 10% and 69% for predicting no change", "least_change_taken_as_resolved": "17%"}}}, "atoms_in_the_cell": {"Al": 13, "Hf": 14, "N": 7, "O": 57, "Si": 10}, "density_g_per_cm3": 5.66, "youngs_modulus_gpa": 141.05, "mean_coordination": 4.919, "mean_bond_length_angstrom": 1.9, "formation_energy_ev_per_atom": -3.097, "static_dielectric_constant": 10.491, "refractive_index": 1.869, "tauc_gap_ev": 4.872, "bulk_modulus_gpa": 127.87, "shear_modulus_gpa": 53.584, "electronic_dielectric_constant": 3.406, "hse06_gap_between_levels_at_gamma_ev": 4.636, "failures": [], "structure_from_the_learned_potential": {"cubic_cell_side_angstrom": 10.678, "positions_angstrom": {"Al": [[1.197, 8.407, 10.122], [0.405, 5.534, 10.172], [4.277, 2.973, 6.708], [5.444, 10.653, 7.636], [5.675, 5.417, 8.504], [4.401, 7.2, 0.613], [4.36, 2.085, 0.114], [2.886, 4.285, 1.622], [3.013, 0.595, 8.379], [6.533, 5.011, 5.752], [6.658, 8.651, 1.237], [6.7, 2.508, 4.548], [0.669, 1.79, 8.438]], "Hf": [[7.781, 5.849, 0.773], [7.319, 8.05, 6.7], [1.751, 4.01, 4.587], [9.402, 1.552, 3.491], [0.498, 6.647, 2.343], [5.582, 9.651, 4.337], [8.495, 4.242, 8.779], [0.604, 8.795, 7.014], [5.52, 5.255, 2.727], [8.981, 5.538, 4.126], [3.346, 10.073, 1.009], [10.493, 3.395, 1.173], [3.658, 1.742, 3.439], [3.856, 7.707, 8.171]], "N": [[9.477, 4.594, 10.621], [1.156, 4.901, 1.296], [4.003, 8.294, 4.319], [3.0, 10.46, 3.101], [4.774, 1.172, 1.646], [4.255, 4.26, 8.048], [6.185, 6.965, 1.68]], "O": [[4.315, 1.295, 7.339], [0.321, 1.852, 10.182], [1.875, 5.152, 9.275], [9.31, 10.492, 10.173], [5.783, 6.97, 7.439], [9.168, 6.108, 2.199], [10.186, 5.402, 8.364], [7.839, 8.656, 8.481], [5.055, 9.027, 0.578], [6.821, 4.377, 1.552], [6.58, 9.967, 2.482], [5.706, 2.462, 9.837], [10.032, 2.48, 7.534], [3.841, 5.817, 1.594], [8.154, 8.303, 0.31], [7.338, 1.731, 2.987], [9.454, 10.29, 3.856], [2.897, 5.606, 4.233], [8.25, 2.421, 9.399], [9.486, 3.484, 2.864], [1.303, 0.201, 7.945], [0.29, 6.921, 6.44], [5.668, 3.341, 5.697], [9.56, 4.477, 6.04], [0.297, 5.343, 3.985], [0.114, 2.34, 4.914], [3.309, 3.501, 10.678], [5.317, 5.99, 4.797], [4.614, 6.565, 9.637], [9.726, 7.598, 3.947], [5.415, 1.02, 4.447], [4.069, 9.708, 8.266], [4.345, 3.603, 2.684], [3.297, 6.898, 6.484], [10.226, 1.174, 1.686], [7.004, 4.588, 7.412], [9.321, 9.014, 6.197], [7.103, 5.491, 9.605], [1.632, 9.308, 5.382], [1.91, 8.134, 8.48], [8.337, 2.153, 5.354], [2.259, 2.55, 8.439], [7.409, 8.731, 4.589], [1.994, 2.896, 2.774], [0.321, 7.14, 0.301], [1.643, 8.119, 2.963], [2.834, 8.201, 0.28], [3.158, 2.688, 5.27], [3.33, 0.754, 10.15], [1.363, 4.443, 6.517], [7.846, 6.37, 5.655], [1.105, 10.038, 0.34], [6.757, 0.394, 8.615], [7.213, 0.793, 0.516], [7.215, 4.355, 4.159], [10.315, 8.578, 9.022], [5.957, 9.599, 6.345]], "Si": [[0.152, 5.41, 6.879], [6.991, 1.514, 9.729], [9.696, 2.817, 6.012], [9.066, 8.916, 4.556], [2.935, 3.978, 9.042], [6.415, 0.858, 1.902], [8.867, 8.989, 9.66], [10.573, 0.454, 0.262], [2.47, 9.075, 3.983], [3.836, 6.705, 4.989]]}}, "structure_relaxed_by_dft": {"cubic_cell_side_angstrom": 10.67, "positions_angstrom": {"Al": [[1.192, 8.405, 10.093], [0.416, 5.529, 10.175], [4.267, 2.964, 6.695], [5.436, 10.635, 7.636], [5.688, 5.399, 8.503], [4.411, 7.189, 0.622], [4.366, 2.09, 0.115], [2.888, 4.293, 1.615], [3.013, 0.587, 8.377], [6.531, 5.01, 5.755], [6.658, 8.638, 1.253], [6.694, 2.509, 4.548], [0.673, 1.795, 8.425]], "Hf": [[7.78, 5.837, 0.772], [7.289, 8.049, 6.692], [1.734, 4.01, 4.575], [9.392, 1.556, 3.492], [0.483, 6.658, 2.335], [5.558, 9.656, 4.331], [8.512, 4.222, 8.765], [0.592, 8.804, 6.996], [5.517, 5.247, 2.738], [8.978, 5.543, 4.13], [3.342, 10.056, 1.001], [10.499, 3.376, 1.165], [3.648, 1.751, 3.443], [3.836, 7.671, 8.209]], "N": [[9.476, 4.598, 10.611], [1.156, 4.903, 1.289], [3.989, 8.283, 4.307], [3.017, 10.458, 3.09], [4.769, 1.168, 1.644], [4.255, 4.264, 8.028], [6.186, 6.95, 1.703]], "O": [[4.31, 1.286, 7.332], [0.33, 1.851, 10.171], [1.881, 5.167, 9.259], [9.299, 10.478, 10.174], [5.768, 6.957, 7.44], [9.157, 6.106, 2.209], [10.188, 5.403, 8.364], [7.812, 8.648, 8.478], [5.052, 9.006, 0.6], [6.812, 4.368, 1.555], [6.575, 9.957, 2.491], [5.721, 2.472, 9.839], [10.011, 2.486, 7.542], [3.837, 5.82, 1.601], [8.149, 8.284, 0.316], [7.335, 1.732, 2.986], [9.431, 10.285, 3.847], [2.894, 5.604, 4.231], [8.279, 2.406, 9.422], [9.49, 3.479, 2.859], [1.301, 0.2, 7.936], [0.288, 6.924, 6.422], [5.656, 3.347, 5.685], [9.557, 4.48, 6.037], [0.304, 5.342, 3.97], [0.11, 2.336, 4.92], [3.308, 3.503, 10.662], [5.313, 5.986, 4.807], [4.638, 6.525, 9.651], [9.717, 7.596, 3.945], [5.42, 1.031, 4.44], [4.07, 9.681, 8.272], [4.327, 3.597, 2.662], [3.29, 6.912, 6.49], [10.224, 1.169, 1.69], [7.011, 4.568, 7.406], [9.305, 9.016, 6.194], [7.122, 5.471, 9.593], [1.62, 9.323, 5.362], [1.891, 8.13, 8.45], [8.323, 2.156, 5.357], [2.259, 2.555, 8.431], [7.384, 8.72, 4.585], [1.978, 2.889, 2.771], [0.32, 7.145, 0.297], [1.636, 8.144, 2.927], [2.849, 8.192, 0.217], [3.151, 2.685, 5.266], [3.343, 0.753, 10.14], [1.36, 4.429, 6.507], [7.841, 6.372, 5.665], [1.113, 10.032, 0.331], [6.761, 0.407, 8.597], [7.206, 0.776, 0.52], [7.215, 4.356, 4.161], [10.298, 8.574, 9.001], [5.934, 9.597, 6.331]], "Si": [[0.162, 5.414, 6.879], [7.002, 1.512, 9.728], [9.68, 2.818, 6.014], [9.042, 8.911, 4.554], [2.942, 3.987, 9.031], [6.406, 0.851, 1.909], [8.852, 8.974, 9.652], [10.565, 0.454, 0.261], [2.465, 9.082, 3.967], [3.829, 6.708, 4.993]]}}, "run_times": ["melt and quench on the learned potential PET-MAD-S 1.6 (with VASP's single points, to correct its pressure), 6 runs (98 to 101 atoms): 2,721 to 6,570 s each on 4 vCPUs (AMD EPYC, Intel Xeon).", "r²SCAN+rVV10 relaxation in VASP, 6 runs (98 to 101 atoms): 198 to 379 s each on 16 vCPUs (AMD EPYC, Intel Xeon).", "r²SCAN response to a field in VASP, 4 runs (98 to 101 atoms): 605 to 1,036 s each on 16 vCPUs (AMD EPYC, Intel Xeon).", "r²SCAN+rVV10 force constants in VASP, 4 runs (98 to 101 atoms): 412 to 756 s each on 16 vCPUs (AMD EPYC, Intel Xeon).", "r²SCAN+rVV10 elastic constants in VASP, 6 runs (98 to 101 atoms): 625 to 1,147 s each on 16 vCPUs (AMD EPYC, Intel Xeon).", "HSE06 levels in VASP, 4 runs (98 to 101 atoms): 93 to 172 s each on 16 vCPUs (AMD EPYC, Intel Xeon).", "r²SCAN optical spectrum in VASP, 4 runs (98 to 101 atoms): 305 to 622 s each on 16 vCPUs (AMD EPYC, Intel Xeon)."]}